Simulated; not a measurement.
{"formula": "Ca3PdSn3", "space_group": "C2/m", "property": "orbital make-up of the electronic states", "method": {"name": "r²SCAN, with Löwdin's projections of the states", "program": "our DFT code", "known_error": "In our tests on 61 crystals, our DFT code and VASP agreed within 0.05 eV on a centre and 1 point on a share nine times in ten, but another choice of orbitals often changes a share by 10 to 60% of itself, and typically moves a centre by 0.1 eV, or by 0.3 for an early metal's d and 0.7 for a metal's p."}, "notes": ["Our DFT code projects the states on free atoms' orbitals, made orthogonal by Löwdin's method, and our own script averages over energy, so counts and shares are approximate.", "A shell's centre is the mean energy of the middle 80% of its filled states, over all its element's atoms, and its marks are the means around their 10% and 90% points. Its count includes its share of the bonds, so a formally empty shell has one too.", "Energies are from the Fermi level, and states are counted down to −12 eV, or −17 for Sn 5s and Sn 5p. A shell may have gaps between its marks, so its centre is a mean and needn't be a level. Weight in a distant band can pull a mark far out, and the centre too.", "Densities of states are of both spins, and are converged to about 5%, except beside narrow peaks and in dips. Those at the Fermi level are averaged over about 0.1 eV, so beside a steep edge they take in its tail.", "The rest of the states lies in shells that aren't named, such as most elements' outer s, or in no orbital, as between the atoms. Most metals' empty p shells aren't projected on, so their neighbours' counts and shares take in part of that weight.", "The empty d shell of Ca is projected on for the shares, and not for the counts.", "The d shell of Ca is wide enough to take in part of the neighbours' states, so its weight at the Fermi level can be too high.", "These states are calculated without spin–orbit coupling, which would split Sn 5p."], "values": {"filled_shells": {"Pd 4d": {"electrons_per_atom": 9.4, "centre_eV": -3.06, "lower_mark_eV": -3.9, "upper_mark_eV": -1.9}, "Sn 5s": {"electrons_per_atom": 1.6, "centre_eV": -7.33, "lower_mark_eV": -9.0, "upper_mark_eV": -3.5}, "Sn 5p": {"electrons_per_atom": 3.5, "centre_eV": -2.12, "lower_mark_eV": -4.7, "upper_mark_eV": -0.5}}, "states_at_the_fermi_level_per_eV_per_atom": 0.29, "mean_states_per_eV_per_atom_in_ranges_from_the_fermi_level": {"−1.5 to 0 eV": 0.55, "−0.3 to 0 eV": 0.3, "0 to 0.3 eV": 0.34, "0 to 1.5 eV": 0.41}, "shares_at_the_fermi_level_percent": {"Sn 5p": 48, "Ca 3d": 32, "Pd 4d": 11, "Sn 5s": 3, "the rest": 7}, "states_at_the_fermi_level_per_eV_per_atom_of_its_element": {"Ca 3d": 0.22, "Pd 4d": 0.21, "Sn 5s": 0.017, "Sn 5p": 0.33}}, "structure": {"cell": {"a": 11.242, "b": 4.692, "c": 15.227, "beta": 109.42}, "sites": [["Ca", "4i", 0.0318, 0, 0.3849], ["Ca", "4i", 0.0968, 0, 0.9192], ["Ca", "4i", 0.2398, 0, 0.2349], ["Pd", "4i", 0.2548, 0, 0.6055], ["Sn", "4i", 0.3567, 0, 0.4593], ["Sn", "4i", 0.3829, 0, 0.9224], ["Sn", "4i", 0.4672, 0, 0.761]], "relaxed_in": "r²SCAN", "starting_structure": "a calculated one from the Alexandria database"}, "ground_state": {"method": "r²SCAN", "program": "our DFT code", "energy_above_hull_meV_per_atom": 0, "magnetic_order": "none"}, "notes_on_the_results": {"notes": ["Within 1.5 eV of the Fermi level the density of states, per eV and atom and averaged over about 0.1 eV, is highest (0.72) at +0.90 eV. It stays above half of that from +0.68 to +1.28 eV. Within 1.5 eV of the Fermi level it is lowest (0.26) at +0.55 eV."]}, "run_times": {"this_property": ["Our DFT code, r²SCAN single point with density of states, 2 runs (14 atoms, 8×8×8 k-mesh, 15×15×15 k-mesh for the density of states): 3.6 to 3.8 min each on 16 vCPUs (AMD EPYC).", "Of these, the runs added for the analysis of the shells (methods run: r²SCAN) used 61 vCPU-minutes.", "Of these, the runs added for the analysis of the Fermi level (methods run: r²SCAN) used 58 vCPU-minutes.", "A calculation may also rest on runs that weren't added for it."]}}